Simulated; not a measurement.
{"title": "Ge dissolved in ScAl", "series": ["Ge in intermetallic compounds, on a host atom's site", "Guests in ScAl, on the Al site", "Guests in ScAl, on the Sc site"], "method": "Plane-wave PAW DFT in our DFT code, in a neutral periodic cell of the ideal crystal, of fixed size, at 0 K, with no zero-point energy or spin–orbit coupling. The learned potential PET-OMat-S 1.0 proposed starting structures, and gives none of the values. r²SCAN relaxed them with quicker settings: a 2×2×2 k-mesh, a smearing of 0.2 eV, coarser grids, larger cores for a host's late metals, and plane waves that fade out around 390 eV. r²SCAN's energies are single points at those structures, on a 5×5×5 mesh (interpolated from a coarser one) with that cutoff at 390 eV and a search for lower electronic and magnetic states, and are extrapolated from a smearing of 0.1 eV to none. PBEsol, RPBE and optB86b-vdW gave single points on the coarse mesh, with spin only where r²SCAN has moments and with those structures stretched to each one's own lattice, and take r²SCAN's correction for the mesh.", "definitions": "A solution energy is that of putting one guest atom in the crystal, and is positive where that costs energy. The guest comes from diamond-cubic Ge. A removed host atom goes to a reservoir at either of two limits. Each is where the host meets that pure element (hexagonal close-packed Sc; face-centred cubic Al) or, if that comes first, where the other element's vacancies cost nothing. Each method has its own limits, which are named as in r²SCAN. These are outer bounds, which ignore antisites, the host's other compounds and any that the guest would form. A relaxation volume is by how much the defect would swell a free crystal, from the cell's pressure. The strain energy is roughly what that swelling would take off the solution energy, and hasn't been taken off. A route's highest saddle includes the making of any vacancy, and so is its activation energy in equilibrium, along its easiest direction. Routes and sites that aren't listed aren't compared, and may be lower.", "known_errors": "These solution energies haven't been checked against measurements. In compounds, activation energies were on average 51% off the measured ones, and 9 of 10 were too high. That misses our mark for the values. In tests, a final mesh 1.6 times as dense moved 9 solution energies by 0.03 eV on average (0.9% of their size, and 0.06 eV at most). Cells of twice the size moved 15 solution energies by 0.05 eV on average (1.4% of their size, and 0.19 eV at most). VASP in our DFT code's place moved 9 solution energies by 0.01 eV on average (0.3% of their size, and 0.03 eV at most).", "doubts": ["Some of these results are doubtful; see the notes after them."], "host": {"name": "ScAl", "structure": "CsCl type", "space_group": "Pm-3m (221)", "r²SCAN lattice constants, Å": [3.371, 3.371, 3.371], "r²SCAN bulk modulus, GPa": 81, "supercell": "108 sites, at least 14.3 Å from their images", "formation energy, eV per atom": {"r²SCAN": -0.49, "PBEsol": -0.47, "RPBE": -0.43, "optB86b-vdW": -0.48}, "r²SCAN mean Bader charges, e": {"Sc": 1.28, "Al": -1.28}, "r²SCAN chemical potentials, in eV from the pure elements'": {"Sc-rich": {"Sc": 0.0, "Al": -0.98}, "Al-rich": {"Sc": -0.98, "Al": 0.0}}}, "sites": {"on the Sc site": {"solution energy, eV": {"against pure Sc": {"r²SCAN": 1.57, "PBEsol": 1.28, "RPBE": 1.25, "optB86b-vdW": 1.31}, "Sc-rich": {"r²SCAN": 1.57, "PBEsol": 1.28, "RPBE": 1.25, "optB86b-vdW": 1.31}, "Al-rich": {"r²SCAN": 0.59, "PBEsol": 0.34, "RPBE": 0.39, "optB86b-vdW": 0.35}}, "agreement": "r²SCAN, PBEsol, RPBE and optB86b-vdW put its value against pure Sc from 1.25 to 1.57 eV, a spread of 20% of r²SCAN's value.", "in r²SCAN": {"guest's nearest atoms' distances, Å": {"Al": [2.7, 2.74, 2.74, 2.74, 2.82, 2.82, 2.83, 2.98], "Sc": [2.98, 2.99, 2.99]}, "guest's Bader charge, e": -1.59, "guest's Bader volume, Å³": 24.8, "guest's moment, μB": 0.0, "relaxation volume, Å³": -0.9, "those distances in the perfect crystal, Å": {"Al": [2.92, 2.92, 2.92, 2.92, 2.92, 2.92, 2.92, 2.92], "Sc": [3.37, 3.37, 3.37, 3.37, 3.37, 3.37]}, "guest's distance from the site, Å": 0.55, "largest move of a host atom, Å": 0.49, "strain energy of the fixed cell, eV": 0.0, "atoms around the guest (x y z from it, Å)": "Al -1.56 1.55 -1.56; Al -1.29 1.29 2.04; Al -1.29 -2.05 -1.29; Al 2.05 1.29 -1.29; Al -1.17 -1.82 1.81; Al 1.82 1.17 1.81; Al 1.82 -1.82 -1.16; Al 1.72 -1.72 1.71; Sc 0.26 -0.26 -2.96; Sc 0.25 2.97 0.25; Sc -2.97 -0.25 0.25"}}, "on the Al site": {"solution energy, eV": {"against pure Al": {"r²SCAN": -0.07, "PBEsol": -0.26, "RPBE": -0.08, "optB86b-vdW": -0.2}, "Sc-rich": {"r²SCAN": -1.06, "PBEsol": -1.19, "RPBE": -0.94, "optB86b-vdW": -1.15}, "Al-rich": {"r²SCAN": -0.07, "PBEsol": -0.26, "RPBE": -0.08, "optB86b-vdW": -0.2}}, "agreement": "r²SCAN, PBEsol, RPBE and optB86b-vdW put its value against pure Al from -0.26 to -0.07 eV, a spread of 271% of r²SCAN's value.", "in r²SCAN": {"guest's nearest atoms' distances, Å": {"Sc": [2.87, 2.87, 2.87, 2.87, 2.87, 2.87, 2.87, 2.87], "Al": [3.45, 3.45, 3.45, 3.45, 3.45, 3.46]}, "guest's Bader charge, e": -1.84, "guest's Bader volume, Å³": 28.1, "guest's moment, μB": 0.0, "relaxation volume, Å³": -1.3, "those distances in the perfect crystal, Å": {"Sc": [2.92, 2.92, 2.92, 2.92, 2.92, 2.92, 2.92, 2.92], "Al": [3.37, 3.37, 3.37, 3.37, 3.37, 3.37]}, "guest's distance from the site, Å": 0.0, "largest move of a host atom, Å": 0.08, "strain energy of the fixed cell, eV": 0.0, "atoms around the guest (x y z from it, Å)": "Sc 1.66 -1.66 -1.66; Sc 1.66 -1.66 1.66; Sc -1.66 -1.66 1.66; Sc -1.66 1.66 1.66; Sc 1.66 1.66 -1.66; Sc -1.66 -1.66 -1.66; Sc 1.66 1.66 1.66; Sc -1.66 1.66 -1.66; Al 0.00 -3.45 0.00; Al 3.45 0.00 0.00; Al -3.45 0.00 0.00; Al 0.00 3.45 0.00; Al 0.00 0.00 3.45; Al 0.00 0.00 -3.46"}}}, "compared": {"Sc-rich": {"lowest of these sites": {"r²SCAN": "Al site", "PBEsol": "Al site", "RPBE": "Al site", "optB86b-vdW": "Al site"}, "each route's highest saddle over the guest on its lowest site, eV": {"by Sc vacancies": {"r²SCAN": 4.59, "PBEsol": 4.49, "RPBE": 3.97, "optB86b-vdW": 4.34}, "by Al vacancies": {"PBEsol": 2.93, "RPBE": 2.56, "optB86b-vdW": 2.74}}, "lowest of these routes": {"r²SCAN": "by Al vacancies", "PBEsol": "by Al vacancies", "RPBE": "by Al vacancies", "optB86b-vdW": "by Al vacancies"}}, "Al-rich": {"lowest of these sites": {"r²SCAN": "Al site", "PBEsol": "Al site", "RPBE": "Al site", "optB86b-vdW": "Al site"}, "each route's highest saddle over the guest on its lowest site, eV": {"by Sc vacancies": {"r²SCAN": 1.64, "PBEsol": 1.69, "RPBE": 1.37, "optB86b-vdW": 1.48}, "by Al vacancies": {"PBEsol": 3.87, "RPBE": 3.42, "optB86b-vdW": 3.69}}, "lowest of these routes": {"r²SCAN": "by Sc vacancies", "PBEsol": "by Sc vacancies", "RPBE": "by Sc vacancies", "optB86b-vdW": "by Sc vacancies"}}}, "notes_on_the_results": {"doubts": ["The route by Sc vacancies has doubts, which its own record lists.", "The route by Al vacancies has doubts, which its own record lists."]}, "run_times": ["r²SCAN relaxation of the perfect supercell, in our DFT code (108 atoms): 83 s on 16 vCPUs (AMD EPYC).", "r²SCAN single points at the full cutoff, on the fine mesh with a search for lower electronic states, and on the coarse mesh, in our DFT code, 3 runs (108 atoms): 26 to 48 s each on one H100.", "single points in PBEsol, RPBE, optB86b-vdW, in our DFT code, 3 runs (108 atoms): 10 to 13 s each on one H100.", "relaxations of a reference crystal or molecule in each functional, in our DFT code, 8 runs (1 to 8 atoms): 5 to 22 s each on 8 vCPUs (AMD EPYC, Intel Xeon).", "a search for single sites' forms with the learned potential PET-OMat-S 1.0, which only proposes structures, 2 runs (108 atoms): 41 to 116 s each on 4 vCPUs (AMD EPYC).", "r²SCAN relaxations of one site, in our DFT code, 2 runs (108 atoms): 71 to 365 s each on 8 vCPUs (AMD EPYC 9755, Intel Xeon 6975P-C)."]}